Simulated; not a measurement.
{"formula": "Ni2RhSb", "space_group": "I-4m2", "property": "Bader charges", "method": {"name": "r²SCAN, with Bader's analysis of the density", "program": "our DFT code", "known_error": "In our tests on over 100 crystals, our DFT code's and VASP's mean charges of an element differed by 0.01 e in the median, and by about 0.3 e at most, in perchlorates, where our DFT code's match a calculation with all the electrons."}, "notes": ["A Bader charge is not an oxidation state: in a salt it's usually smaller, and in an alloy it also counts how the atoms share the space.", "Our own script averages the atoms' charges, and gives any maximum of the density on a bond between two like atoms of a non-metal or metalloid to those atoms.", "Electrons between the atoms, as in an electride, count as an atom's unless the density has a maximum there.", "The values leave out spin–orbit coupling."], "values": {"mean_charges_e": {"Ni": 0.02, "Rh": -0.49, "Sb": 0.45}, "mean_basin_volumes_Å3": {"Ni": 11.2, "Rh": 15.5, "Sb": 16.1}}, "structure": {"cell": {"a": 3.841, "c": 7.321}, "sites": [["Ni", "2a", 0, 0, 0], ["Ni", "2c", 0, 0.5, 0.25], ["Rh", "2b", 0, 0, 0.5], ["Sb", "2d", 0, 0.5, 0.75]], "relaxed_in": "r²SCAN", "starting_structure": "a calculated one from the Alexandria database"}, "ground_state": {"method": "r²SCAN", "program": "our DFT code", "energy_above_hull_meV_per_atom": 104, "magnetic_order": "none"}, "run_times": {"this_property": ["Our DFT code, r²SCAN single point with Bader charges (4 atoms, 3,888 k-points): 48 s on 4 vCPUs (Intel Xeon)."]}}